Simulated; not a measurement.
{"formula": "Zr", "space_group": "P6_3/mmc", "property": "the elastic constants, and the bulk, shear and Young's moduli", "method": {"name": "small strains, starting from the crystal as relaxed in r²SCAN+rVV10", "program": "our DFT code", "run_in": "r²SCAN+rVV10", "as_run": ["Our DFT code strained the relaxed crystal, in r²SCAN+rVV10."], "in_general": "The cell is strained slightly along each independent direction, its atoms are relaxed, and the elastic constants are read from the stresses, in the ground state's own method and magnetic order. The moduli are Hill's means for a dense polycrystal at 0 K. They say how a perfect crystal gives at first, and nothing of when it yields or breaks. Our DFT code, VASP or ABINIT gives the forces and stresses, and our own scripts fit the constants to them. Outside our DFT code they also relax the atoms, and they correct VASP's stress for its cutoff."}, "notes": ["Our DFT code strained the relaxed crystal, in r²SCAN+rVV10."], "structure": {"cell": {"a": 3.234, "c": 5.137}, "sites": [["Zr", "2c", "1/3", "2/3", 0.25]], "relaxed_in": "r²SCAN+rVV10", "starting_structure": "a measured one from the Crystallography Open Database"}, "values": {"bulk_modulus_in_GPa": 97, "shear_modulus_in_GPa": 41, "Young's_modulus_in_GPa": 108}, "notes_on_the_results": {"notes": ["Elastic constants in GPa (atoms relaxed under strains of about 2%, x along a and y in the plane of a and b): C₁₁ = 156, C₁₂ = 64.5, C₁₃ = 64.8, C₃₃ = 172, C₄₄ = 33.4.", "A polycrystal, by Hill's mean: bulk modulus 96.9 GPa, shear modulus 41.3 GPa, Young's modulus 108 GPa, Poisson's ratio 0.31."]}, "run_times": {"this_calculation": ["Our DFT code, r²SCAN+rVV10 relaxation in a fixed cell for the elastic constants, 4 runs (2 atoms, 10,000 k-points): from 10 s (1 step) to 26 s (3 steps) on 16 vCPUs, summing to 68 s."]}}